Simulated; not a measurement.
{"formula": "AgBiO2", "space_group": "C2/m", "property": "refractive index and optical absorption", "method": {"name": "r²SCAN by independent particles, moved to HSE06's gap, without excitons, local fields, phonons or spin–orbit coupling", "program": "dft", "known_error": "In our tests on 54 crystals with direct gaps over 1.2 eV, it missed the refractive index measured below the gap by 3% on average, while Abbe numbers were about a quarter too high, and absorption near the edge was often only half the measured."}, "notes": ["If p, d or f levels of Bi form a band edge, spin–orbit coupling mixes them, which can brighten a weak or forbidden transition, though not one that parity forbids, and can shrink the spread between polarisations.", "The onsets share the error of HSE06's gap. In our tests on 80 compounds of Cu or Ag, HSE06 missed the measured gap by 0.35 eV on average, and was usually too narrow.", "Coordinates of k are in the reciprocal axes of the conventional cell.", "The remaining notes are on the crystal's structure and ground state.", "r²SCAN puts Cu's and Ag's filled d levels too high, so such a compound's gap is typically 0.8 to 1.5 eV too narrow, and can close.", "With spin–orbit coupling a gap in r²SCAN is usually too narrow, so it needn't be nearer the real one than the gap without."], "caution": "Some of these results are doubtful; see the notes after them.", "values": {"refractive_index_at_long_wavelengths": 2.31, "electronic_permittivity": 5.36, "refractive_index_at_589_nm": 2.45, "refractive_index_at_589_nm_by_polarisation": {"at 29° from a": 2.35, "at 36° from c": 2.43, "along b": 2.57}, "birefringence_at_long_wavelengths": 0.176, "birefringence_at_589_nm": 0.224, "abbe_number": null, "onset_of_direct_absorption_at_1_per_μm_eV": 3.26, "onset_above_band_gap_eV": 0.76, "onset_of_direct_absorption_at_10_per_μm_eV": 3.55, "direct_absorption_at_589_nm_per_μm": 0, "efficiency_of_an_ideal_solar_cell_0.5_μm_thick_by_direct_absorption_percent": 1.8}, "structure": {"cell": {"a": 12.486, "b": 3.522, "c": 6.773, "beta": 97.21}, "sites": [["Ag", "2a", 0, 0, 0], ["Ag", "2d", 0, 0.5, 0.5], ["Bi", "4i", 0.246, 0, 0.7359], ["O", "4i", 0.1572, 0, 0.1377], ["O", "4i", 0.335, 0, 0.4868]], "relaxed_in": "r²SCAN", "starting_structure": "a calculated one from the Alexandria database"}, "ground_state": {"method": "r²SCAN", "program": "dft", "energy_above_hull_meV_per_atom": 51, "magnetic_order": "none"}, "notes_on_the_results": {"notes": ["Every transition is moved up by 0.70 eV, which makes the least direct gap 3.25 eV, as in HSE06. The band gap in HSE06 is 2.50 eV, and without phonons nothing is absorbed between the two.", "The transition across r²SCAN's least direct gap, at a point near k = (0.45, 0, 0), is weak: its Kane energy 2|p|²/m is 0.38 eV, as a mean over polarisations. The first transition at that point whose mean Kane energy is 1 eV or more lies 2.20 eV higher.", "Some polarisation reaches 1 per μm at 3.25 eV, and at 3.33 eV all of them do, a spread of 0.08 eV. The first polarisation lies at 24° from c and the last along b, 90° apart.", "Up to 10 eV, the mean ε₂, smoothed by 0.1 eV, has peaks of 8.0 at 5.3 eV and 5.3 at 7.8 eV.", "The mean index rises by 0.1203 from 656 to 486 nm, for an Abbe number of 12.1, which doesn't count, since with phonons the crystal would absorb some of that light across its indirect gap.", "Sunlight (AM1.5G) offers 6.2 mA/cm² above the band gap of 2.50 eV, of which a film 500 nm thick on a mirror, with no reflection at its front, absorbs 0.9 by direct transitions. With only the radiative loss of a perfect absorber with that gap, a film's efficiency would be 1.8%. With so indirect a gap a real film also absorbs with a phonon's help, as silicon does, and could be far more efficient.", "Spin–orbit coupling, which is left out, narrows the least direct gap by 0.14 eV, and may move the onsets by as much.", "The remaining notes are on the crystal's structure and ground state.", "Another structure of this formula, one from the Materials Project in space group P2_1/m, lies 38 meV per atom below the crystal."]}, "run_times": {"this_property": ["HSE06 single point with band energies (8 atoms, 80 k-points, bands at 7 k-points): 17 s on 16 vCPUs (Intel Xeon).", "r²SCAN single point with independent-particle optics (8 atoms, 128 k-points, 76 bands, k·p interpolation between the k-points): 78 s on 4 vCPUs (Intel Xeon).", "r²SCAN single point with independent-particle optics (8 atoms, 128 k-points, 1 k-point for the optics, 15 empty bands): 17 s on 4 vCPUs (Intel Xeon).", "Together these used 11 vCPU-minutes."]}}